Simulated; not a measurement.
{"formula": "Ba2PdAg3Sb4", "space_group": "P-4m2", "property": "plasma frequency and Fermi velocity", "method": {"name": "r²SCAN+rVV10", "program": "The DFT code and BoltzTraP2 26.3.1", "known_error": "In our tests on 28 metals, its plasma frequencies missed the measured ones by 13% in the median and were mostly too high, most of all in the magnets Fe and FeSn, at 1.7 and 2.6 times the measured."}, "notes": ["BoltzTraP2 interpolated the bands from 1350 irreducible k-points. The sums over the Fermi surface are at 300 K, without spin–orbit coupling. The plasma frequency is Drude's, unscreened. All electrons are taken to have one mean free path λ, which isn't calculated. Correlations that make electrons heavier are left out."], "values": {"plasma_frequency_eV": 4.14, "rms_fermi_velocity_1e5_m_per_s": 6.32, "resistivity_times_mean_free_path_1e-16_ohm_m2": 19.8, "lowest_plasma_frequency_eV": 2.55, "highest_plasma_frequency_eV": 4.74, "resistivity_times_mean_free_path_along_best_axis_1e-16_ohm_m2": 15.5, "resistivity_times_mean_free_path_along_worst_axis_1e-16_ohm_m2": 43.9}, "structure": {"cell": {"a": 4.827, "c": 11.224}, "sites": [["Ba", "2g", 0, 0.5, 0.2398], ["Pd", "1a", 0, 0, 0], ["Ag", "1b", 0.5, 0.5, 0], ["Ag", "2g", 0, 0.5, 0.6354], ["Sb", "1c", 0.5, 0.5, 0.5], ["Sb", "1d", 0, 0, 0.5], ["Sb", "2g", 0, 0.5, 0.8788]], "relaxed_in": "r²SCAN+rVV10", "starting_structure": "a calculated one from the Alexandria database"}, "ground_state": {"method": "r²SCAN+rVV10", "program": "dft", "energy_above_hull_meV_per_atom": 60, "magnetic_order": "none"}, "notes_on_the_results": {"notes": ["The plasma frequency is 4.74 eV in the ab plane and 2.55 along c, with a root mean square of 4.14. On their own k-mesh, these sums have 0.43 states per eV and atom at the Fermi level.", "The resistivity times λ is 15.5 × 10⁻¹⁶ Ω m² in the ab plane and 43.9 along c, with a harmonic mean of 19.8."]}, "run_times": {"this_property": ["r²SCAN+rVV10 single point with band energies, 10 runs (10 atoms, 192 k-points): from 10 s (bands at 40 k-points) to 64 s (bands at 320 k-points) on 16 vCPUs (AMD EPYC), summing to 5.8 min.", "BoltzTraP2, band interpolation and Boltzmann transport, 5 runs (10 atoms, 6 bands): from 5 s (40 irreducible k-points) to 16 s (1,350 irreducible k-points) on 4 vCPUs (AMD EPYC), summing to 40 s.", "Together these used 95 vCPU-minutes."]}}